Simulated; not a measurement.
{"formula": "Ba6Pt2As", "space_group": "C2/m", "property": "magnetic ground state among collinear orders", "method": {"name": "r²SCAN+rVV10", "program": "dft", "known_error": "On metals with no moment on V to Ni or in an f shell in our tests, it told rightly whether a magnet has a net moment or is an antiferromagnet in 4 of 7, gave moments to 7 of 18 that have no magnetic order, and made weak magnets' moments several times too large. Its competing phases and elements may have used any of our builds. Put on one zero, their energies agreed within 0.13 meV per atom in nine of ten, but about one magnetic run in fifty ended in another state."}, "notes": ["The values with spin–orbit coupling rest on a further run, with no atom moved and the spins started along c. All the others leave it out.", "The polarisation is averaged over about 0.1 eV."], "caution": "Some of these results are doubtful; see the notes after them.", "values": {"magnetic_order": "ferromagnetic", "kind_of_order_is_decided_in_this_method": false, "net_moment_μB_per_formula_unit": 0.41, "magnetisation_T": 0.011, "spin_polarisation_at_fermi_level_percent": 7, "with_spin_orbit": {"net_spin_moment_μB_per_formula_unit": 0.41}, "without_it_on_the_same_k_points": {"net_spin_moment_μB_per_formula_unit": 0.4}, "list_of_orders": [{"order": "parallel spins", "energy_meV_per_magnetic_atom": 0}, {"order": "no moments", "energy_meV_per_magnetic_atom": 14.2}]}, "structure": {"cell": {"a": 20.16, "b": 4.617, "c": 9.291, "beta": 103.25}, "sites": [["Ba", "4i", 0.1634, 0, 0.1066], ["Ba", "4i", 0.1745, 0, 0.5699], ["Ba", "4i", 0.4913, 0, 0.7558], ["Pt", "4i", 0.3324, 0, 0.6611], ["As", "2a", 0, 0, 0]], "relaxed_in": "r²SCAN+rVV10", "starting_structure": "a calculated one from the Alexandria database"}, "ground_state": {"method": "r²SCAN+rVV10", "program": "dft", "energy_above_hull_meV_per_atom": 46}, "notes_on_the_results": {"notes": ["By their coarse meshes of k-points, the list's energies can be several meV off.", "The magnetic order is undecided, since no order with opposed spins was tried. The values are for parallel spins. The moment lies between the atoms. DFT often gives a metal weak moments that the real one lacks, so this one's may not be real.", "This is the lowest state found from two collinear starts. The list's distances and energies, per magnetic atom, are from rougher runs with fewer k-points, on the structure relaxed from parallel spins. With the two compared states relaxed and with the full k-points, the best other state lies 9.2 meV per magnetic atom higher. Most of the moment lies outside the spheres of the atoms that count as magnetic, so these energies aren't couplings between those atoms' spins. The atoms that count as magnetic here are 1/3 of the Ba and all of the As."]}}